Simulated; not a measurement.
{"formula": "K2Zn3O4", "space_group": "C2/c", "property": "band gap", "method": {"name": "HSE06, without phonons or spin–orbit coupling, but for the values that name the coupling", "program": "dft", "known_error": "In our tests on 31 oxides and halides of Zn, Cd, Ga, In, Ge, Sn or Sb, HSE06's gap was nearly always narrower than the measured one, by 0.55 eV on average."}, "values": {"band_gap_eV": 3.12, "gap_type": "direct", "valence_top_at": "Γ", "conduction_bottom_at": "Γ", "least_direct_gap_eV": 3.12, "band_gap_with_spin_orbit_eV": 3.11}, "structure": {"cell": {"a": 14.745, "b": 6.359, "c": 5.707, "beta": 102.75}, "sites": [["K", "8f", 0.1185, 0.1218, 0.4875], ["Zn", "4e", 0, 0.5188, 0.25], ["Zn", "8f", 0.1914, 0.3829, 0.0853], ["O", "8f", 0.0584, 0.3221, 0.0436], ["O", "8f", 0.2363, 0.376, 0.7833]], "relaxed_in": "r²SCAN", "starting_structure": "a calculated one from the Materials Project"}, "ground_state": {"method": "r²SCAN", "program": "dft", "energy_above_hull_meV_per_atom": 0, "band_gap_eV": 1.99, "magnetic_order": "none"}, "notes_on_the_results": {"notes": ["The gap with spin–orbit coupling is HSE06's, less the 0.01 eV that the coupling takes from the gap in r²SCAN on this structure."]}, "run_times": {"this_property": ["HSE06 single point with band energies (18 atoms, 48 k-points, bands at 4 k-points): 46 s on 16 vCPUs (AMD EPYC).", "r²SCAN+SOC single point with band energies (18 atoms, 48 k-points, with a search for the band edges over many further k-points): 23 s on 16 vCPUs (AMD EPYC).", "Together these used 18 vCPU-minutes.", "Of these, the runs added for a study of the band edges with spin–orbit coupling (methods run: r²SCAN+SOC) used 6.1 vCPU-minutes.", "A calculation may also rest on runs that weren't added for it."]}}